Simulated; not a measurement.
{"formula": "BaNiRu2O8", "space_group": "C2/m", "property": "refractive index and optical absorption", "method": {"name": "r²SCAN+U by independent particles, moved to HSE06's gap, without excitons, local fields, phonons or spin–orbit coupling", "program": "dft", "known_error": "We have no test on magnets, and in our tests on 54 other crystals with direct gaps over 1.2 eV, it missed the refractive index measured below the gap by 3% on average."}, "notes": ["The onsets share the error of HSE06's gap. In our tests on 44 magnetic insulators of 3d metals, HSE06 missed the measured gap, mostly an edge of absorption, by 0.7 eV on average, and was usually too wide.", "The remaining notes are on the crystal's structure and ground state.", "r²SCAN+U can choose the wrong magnetic order, or give one to a crystal that really has none."], "caution": "Some of these results are doubtful; see the notes after them.", "structure": {"cell": {"a": 8.417, "b": 5.719, "c": 7.724, "beta": 95.92}, "sites": [["Ba", "2a", 0, 0, 0], ["Ni", "2c", 0, 0, 0.5], ["Ru", "4i", 0.3833, 0, 0.7008], ["O", "4i", 0.2362, 0, 0.5238], ["O", "4i", 0.3117, 0, 0.9087], ["O", "8j", -0.0007, 0.2408, 0.3038]], "relaxed_in": "r²SCAN+U (U = 2.4 eV on Ni)", "starting_structure": "a calculated one from the Alexandria database"}, "values": {"refractive_index_at_long_wavelengths": 2.19, "electronic_permittivity": 4.81, "refractive_index_at_589_nm": 2.36, "refractive_index_at_589_nm_by_polarisation": {"at 28° from a": 2.25, "along b": 2.41, "at 34° from c": 2.42}, "birefringence_at_long_wavelengths": 0.12, "birefringence_at_589_nm": 0.167, "abbe_number": null, "onset_of_direct_absorption_at_1_per_μm_eV": 2.48, "onset_above_band_gap_eV": 0.33, "onset_of_direct_absorption_at_10_per_μm_eV": 2.94, "direct_absorption_at_589_nm_per_μm": 0, "efficiency_of_an_ideal_solar_cell_0.5_μm_thick_by_direct_absorption_percent": 12.5}, "ground_state": {"method": "r²SCAN+U", "program": "dft", "energy_above_hull_meV_per_atom": 88, "magnetic_order": "antiferromagnetic"}, "notes_on_the_results": {"notes": ["Every transition is moved up by 1.27 eV, which makes the least direct gap 2.14 eV, as in HSE06. That is also its band gap.", "The transition across r²SCAN+U's least direct gap is forbidden or nearly so: its Kane energy 2|p|²/m is under 0.01 eV. No transition at that point up to 3.0 eV higher has a mean Kane energy of 1 eV.", "Direct absorption that is under 1 per μm, but can still matter in a thick piece, begins at the least direct gap of 2.14 eV.", "Some polarisation reaches 1 per μm at 2.34 eV, and at 2.51 eV all of them do, a spread of 0.17 eV. The first polarisation lies at 11° from c and the last at 15° from a, 58° apart. In between, the strongest absorption falls back to 1.1 per μm, at 2.44 eV.", "Up to 9 eV, the mean ε₂, smoothed, has 5 peaks, of which the lowest in energy and the most prominent are 2.6 at 3.1 eV, 2.8 at 4.0 eV, 5.5 at 5.3 eV and 5.7 at 6.8 eV.", "The mean index rises by 0.2386 from 656 to 486 nm, for an Abbe number of 5.7, which doesn't count, since the crystal absorbs at or near those wavelengths.", "Sunlight (AM1.5G) offers 11.6 mA/cm² above the band gap of 2.14 eV, of which a film 500 nm thick on a mirror, with no reflection at its front, absorbs 7.4. With only the radiative loss of a perfect absorber with that gap, a film's efficiency would be 12.5%. That is as uncertain as the absorption near the edge.", "The shift exceeds the gap that it corrects, so the strength of the absorption near the edge is uncertain. Where that absorption is strong, the index is uncertain too, even at long wavelengths. In a magnet one shift for all transitions is crude, and those within an ion's own shell, which colour many such crystals, are missing.", "HSE06 can hold up moments and open a false gap in a compound of a 4d or 5d metal that is really a metal, as many ruthenates and molybdates are.", "The remaining notes are on the crystal's structure and ground state.", "The crystal has moments on Ru, which has no U, and in our tests on such compounds the gap in r²SCAN+U was typically a third of HSE06's.", "The ground state leaves out spin–orbit coupling, which is strong on Ru, and can change or remove the moments, and with them the order and any gap."]}, "run_times": {"this_property": ["HSE06 single point with band energies (24 atoms, 30 k-points, bands at 6 k-points, spin-polarised): 78 s on 16 vCPUs (AMD EPYC).", "r²SCAN+U single point with independent-particle optics, 2 runs (24 atoms, 98 k-points, spin-polarised): 41 s (1 k-point for the optics, 72 empty bands) and 29 min (117 empty bands) on 16 vCPUs (AMD EPYC).", "Together these used 8.1 vCPU-hours."]}}